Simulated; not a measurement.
{"material": "amorphous Co₈₁Hf₁₀Zr₉", "nominal_atomic_percent": {"Co": 81.0, "Hf": 10.0, "Zr": 9.0}, "how_its_cells_were_made": "The learned potential PET-OMat-S 1.0 cooled 4 melts of about 100 atoms (starting temperature 1800 to 2100 K) at 14 to 16 K/ps, with its pressure corrected to DFT's, to 45% of their starting temperature, and then to 300 K in a few ps. VASP, in r²SCAN at one k-point, with collinear spin from a ferromagnetic start, then relaxed each glass's atoms and volume at 0 K. So fast a quench leaves more disorder than a real glass has, and the composition may really crystallise or unmix.", "cell": "Number 2 of 4. One cell's values scatter about the glass's.", "atoms_in_the_cell": {"Co": 82, "Hf": 10, "Zr": 9}, "structure": {"method": "A learned potential's quench, relaxed in r²SCAN by VASP.", "cubic_cell_side_angstrom": 10.894, "positions_angstrom": {"Co": [[4.49, 1.63, 5.05], [10.49, 7.0, 7.28], [5.64, 10.35, 1.45], [9.16, 4.6, 7.58], [2.64, 8.03, 9.03], [0.71, 1.23, 4.64], [6.64, 3.14, 2.2], [0.53, 4.75, 6.86], [3.06, 9.06, 6.61], [10.66, 3.57, 4.78], [8.47, 3.02, 9.29], [9.91, 1.49, 10.0], [1.35, 8.56, 2.76], [4.93, 4.1, 4.45], [4.8, 4.63, 9.81], [2.47, 10.33, 9.24], [6.95, 9.24, 7.12], [8.31, 0.17, 6.29], [0.69, 4.74, 0.56], [10.41, 4.96, 2.74], [3.09, 5.07, 1.02], [0.54, 8.22, 5.32], [6.85, 4.73, 8.55], [7.9, 9.81, 1.54], [1.99, 9.16, 0.61], [6.99, 4.03, 10.85], [2.55, 3.27, 10.61], [0.66, 2.18, 0.68], [9.24, 9.39, 7.86], [9.23, 1.58, 4.8], [5.93, 8.07, 1.12], [1.08, 0.09, 2.28], [1.92, 7.0, 6.89], [3.25, 5.43, 3.52], [9.0, 8.53, 5.62], [7.06, 5.12, 3.91], [9.73, 0.59, 1.31], [4.16, 9.23, 10.81], [0.94, 9.09, 7.47], [9.32, 3.16, 0.9], [4.09, 10.31, 4.73], [9.16, 10.14, 10.32], [4.27, 6.88, 10.48], [5.15, 8.66, 5.85], [8.01, 0.58, 8.59], [1.78, 10.03, 4.56], [6.8, 5.0, 6.25], [3.5, 7.5, 1.82], [7.54, 2.71, 7.23], [2.01, 3.2, 7.73], [1.8, 6.87, 0.19], [10.41, 6.83, 1.2], [10.32, 9.13, 1.34], [7.01, 7.39, 5.37], [10.4, 7.36, 3.49], [3.28, 5.45, 6.04], [5.27, 1.23, 2.79], [0.61, 10.77, 10.79], [5.1, 0.36, 9.89], [3.88, 3.11, 2.58], [1.48, 6.26, 2.48], [4.55, 9.32, 8.39], [1.57, 3.6, 2.45], [4.9, 2.89, 0.46], [8.06, 1.19, 2.81], [6.65, 6.39, 10.31], [5.06, 6.38, 4.76], [8.45, 7.77, 0.2], [3.47, 9.79, 2.54], [6.1, 2.46, 9.12], [3.02, 7.77, 4.42], [8.18, 5.22, 1.68], [5.27, 8.3, 3.37], [1.09, 5.84, 4.79], [10.85, 10.88, 8.51], [8.7, 3.53, 3.29], [2.8, 1.13, 3.52], [10.57, 2.16, 2.82], [1.43, 1.59, 9.32], [0.14, 3.56, 9.45], [3.74, 1.97, 9.04], [10.65, 10.56, 6.13]], "Hf": [[8.02, 7.04, 7.88], [6.85, 2.5, 4.87], [2.41, 0.7, 6.82], [3.16, 0.89, 0.77], [6.77, 9.25, 9.72], [4.69, 3.52, 7.17], [5.63, 0.51, 7.19], [10.28, 2.21, 7.18], [6.81, 10.19, 4.33], [9.91, 10.11, 3.68]], "Zr": [[9.23, 5.73, 5.21], [5.46, 5.52, 1.85], [2.31, 3.32, 5.06], [4.9, 6.74, 7.69], [9.32, 5.4, 10.13], [2.18, 5.4, 9.02], [7.98, 7.53, 2.84], [10.84, 8.24, 9.7], [7.27, 1.26, 0.27]]}}, "density": {"method": "The volume that VASP's r²SCAN gave after the learned potential's quench.", "known_error": "Against 31 measured amorphous metals it was 3% high on average, and its root-mean-square error in a change was 9%.", "g_per_cm3": 9.55}}